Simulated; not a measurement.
{"formula": "Cs2Pr2NpSe6", "space_group": "C2/m", "property": "band gap", "method": {"name": "HSE06, without phonons or spin–orbit coupling", "program": "Our DFT code (and our DFT code for the ground state's spin–orbit coupling)", "known_error": "We have no test on such magnets, and in our tests on four magnetic dioxides of actinides HSE06 missed the measured gap by 0.3 eV on average."}, "notes": ["Whether the gap is direct is judged in the zone of the magnetic cell, which is twice as large as the crystal's primitive cell and folds its bands.", "Real 4f levels can lie within the gap, and absorb light below it.", "Spin–orbit coupling, which is left out, splits a partly filled f shell, and may change this gap markedly.", "The remaining notes are on the crystal's structure and ground state.", "Pr is calculated as trivalent, with its 4f electrons held in the core, so their moment and levels are left out. Its PAW file is pslibrary's, regenerated with an added f projector that was set by agreement with VASP.", "A partly filled 5f shell has several states in r²SCAN, and a calculation can end in one that is up to 0.1 eV per atom above the lowest, with another gap and another ranking of the magnetic orders.", "The ground state's moments on neptunium are the spins alone, without the orbital moments that spin–orbit coupling brings. The real moments on neptunium, and their order, may be quite different, or they may vanish.", "r²SCAN puts the filled 5f levels of neptunium too high and the empty ones too low, so the real gap may be much wider than r²SCAN's.", "r²SCAN+rVV10 can choose the wrong magnetic order, or give one to a crystal that really has none."], "values": {"band_gap_eV": 2.44, "gap_type": "direct", "least_direct_gap_eV": 2.44, "band_gap_with_spin_orbit_eV": null}, "structure": {"cell": {"a": 7.436, "b": 12.817, "c": 8.838, "beta": 106.79}, "sites": [["Cs", "4g", 0, 0.1711, 0], ["Pr", "4h", 0, 0.3336, 0.5], ["Np", "2c", 0, 0, 0.5], ["Se", "4i", 0.2529, 0, 0.313], ["Se", "8j", 0.2239, 0.1593, 0.6876]], "relaxed_in": "r²SCAN+rVV10", "starting_structure": "a calculated one from the Alexandria database"}, "ground_state": {"method": "r²SCAN+rVV10", "program": "Our DFT code, and our DFT code for spin–orbit coupling", "energy_above_hull_meV_per_atom": 15, "band_gap_eV": 1.4, "band_gap_with_spin_orbit_eV": 1.24, "magnetic_order_without_4f_moments": "antiferromagnetic"}, "notes_on_the_results": {"notes": ["HSE06 with spin–orbit coupling isn't set up here for magnets. The change that the coupling makes in r²SCAN+rVV10 would leave a gap of 2.27 eV, but what it does to this partly filled shell there needn't hold in HSE06.", "The remaining notes are on the crystal's structure and ground state.", "The earlier builds can't add it with PAW files that hold 4f electrons in the core. The runs started from the ground state's moments, but not from its filling of the f orbitals, and may have ended in another. The two runs' gaps are 1.31 eV with the coupling and 1.48 eV without it, and the gap that is given adds that change to the ground state's own. The run with the coupling was started afresh, and also from the state without it. The starts ended within 0.1 meV per atom of each other, and the first is given."]}, "run_times": {"this_property": ["Our DFT code, HSE06 single point with band energies, 2 runs (22 atoms, 12 k-points, bands at 6 k-points, spin-polarised): 27 to 28 min each on 32 vCPUs (Intel Xeon).", "Our DFT code, PBEsol+U single point, 2 runs (22 atoms, 4 k-points, spin-polarised): 27 s to 2.9 min each on 4 vCPUs (Intel Xeon).", "Our DFT code, PBEsol+U search for the lowest filling of the orbitals (22 atoms, 4 k-points, spin-polarised, light settings): 4.8 min on 4 vCPUs (Intel Xeon).", "Together these used 30 vCPU-hours."]}}